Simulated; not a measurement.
{"formula": "Sr3YTe4", "space_group": "Cmmm", "property": "optical response and colour of a metal", "method": {"name": "r²SCAN+rVV10", "program": "dft", "known_error": "In our tests on 21 metals, its reflectance near 633 nm missed the measured one by 4 percentage points in the median, but by 19 to 28 in copper, TiN and AuAl₂, and in an earlier test by 38 in VN."}, "notes": ["The spectrum is that of independent particles, without local fields or spin–orbit coupling. The free electrons' damping isn't calculated, but taken as 0.1 eV. The transitions between bands are smeared by 0.1 eV, and their lifetimes, which would smooth peaks and dips, are left out.", "A reflectance is a flat surface's at normal incidence, and the colour is that of its mirror reflection in daylight. They and ε are means over polarisations. The film is free-standing and has that mean ε, and the sunlight is AM1.5G. The sphere is far smaller than the wavelength, and a value for a range is a mean over photon energy.", "The lowest plasmon is taken as the first energy at which ε₁ rises through zero with an ε₂ under 2, or under 5 if that zero is sharp. The strongest peak of energy loss can lie far higher."], "structure": {"cell": {"a": 9.241, "b": 13.005, "c": 4.577}, "sites": [["Sr", "2a", 0, 0, 0], ["Sr", "4f", 0.25, 0.25, 0.5], ["Y", "2b", 0.5, 0, 0], ["Te", "4h", 0.2641, 0, 0.5], ["Te", "4i", 0, 0.2579, 0]], "relaxed_in": "r²SCAN+rVV10", "starting_structure": "a calculated one from the Alexandria database"}, "values": {"unscreened_plasma_energy_of_free_electrons_eV": 2.92, "least_unscreened_plasma_energy_over_polarisations_eV": 2.79, "polarisation_of_plasmon_and_onset": "along c", "lowest_plasmon_eV": 1.24, "interband_onset_eV": null, "width_of_clear_window_above_plasmon_eV": 1.71, "reflectance_percent": {"450 nm": 21, "550 nm": 15, "633 nm": 12, "650 nm": 12}, "permittivity_at_633_nm": {"ε1": 4.2, "ε2": 0.73}, "interband_ε2": {"0.5 eV": 0.21, "0.75 eV": 0.5, "1 eV": 1.6, "1.25 eV": 0.86, "1.5 eV": 0.76, "2 eV": 0.6, "3 eV": 1.5, "5 eV": 7.6}, "colour_CIELAB": {"L*": 46, "a*": 0, "b*": -12, "C*": 12}, "sunlight_absorbed_by_an_opaque_piece_percent": 75, "daylight_through_a_10_nm_film_percent": 89, "width_of_hyperbolic_range_eV": 0.0, "absorption_of_a_small_sphere_in_water_um2_per_um3": {"400 to 700 nm": 1.9, "700 to 1350 nm": 13}, "mean_interband_ε2_from_800_to_2500_nm": 0.89}, "ground_state": {"method": "r²SCAN+rVV10", "program": "dft", "energy_above_hull_meV_per_atom": 39, "magnetic_order": "none"}, "notes_on_the_results": {"notes": ["The free electrons' plasma energy is 2.92 eV (2.8 along a, 2.8 along b and 3.1 along c). The plasmon is given for light polarised along c, where the crystal conducts best. With the transitions between bands, the lowest plasmon lies at 1.24 eV, where that polarisation's ε₁ rises through zero and ε₂, with the free electrons' part, is 0.66. By axis, the lowest plasmons are: none under 8 eV (a zero at 1.09 eV is too damped) along a, 1.20 eV along b and 1.24 eV along c.", "Up to 8 eV, the mean ε₂ of the transitions between bands has local peaks of 1.8 at 1.0 eV, 6.6 at 3.7 eV and 9.1 at 5.5 eV. For light polarised along c, the ε₂ of the transitions between bands is already over 1 at 0.3 eV, the lowest energy that is looked at, so no onset is given. But it falls under 1 higher up. Counting only energies below 5 eV, it stays there longest from 0.35 eV, and that stretch ends at 2.95 eV. It stays under 1 from the plasmon up to 2.95 eV, which is a clear window of 1.71 eV.", "At 633 nm, depending on the polarisation, it reflects 12% along a, 14% along b and 11% along c, a contrast of 3 points.", "Between 0.5 and 5 eV, a small sphere of it in water absorbs with its most prominent peak at 1.01 eV, where its cross-section for each volume is 48 μm² per μm³ and ε is −3.5 + 1.1i for the polarisation that absorbs most. The sphere's plasmon needs ε₁ near −3.5 and a small ε₂.", "From 6.61 eV to 7.01 eV, ε₁ is negative for one polarisation and positive for another, and that is the widest of several such stretches. But to count as hyperbolic it has to be larger in size than ε₂ in both, and no such range is 0.05 eV wide. Within that stretch it comes nearest at 6.85 eV, where ε is −0.72 + 7.3i along a, 0.72 + 6.9i along b and −0.46 + 6.8i along c."]}, "run_times": {"this_property": ["r²SCAN+rVV10 single point with independent-particle optics (8 atoms, 240 k-points, 120-point k-mesh for the optics, 148 bands, k·p interpolation between the k-points): 81 s on 4 vCPUs (AMD EPYC)."]}}